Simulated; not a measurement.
{"formula": "La4AsTeSe2", "space_group": "P2/m", "property": "optical response and colour of a metal", "method": {"name": "r²SCAN+rVV10", "program": "dft", "known_error": "In our tests on 21 metals, its reflectance near 633 nm missed the measured one by 4 percentage points in the median, but by 19 to 28 in copper, TiN and AuAl₂, and in an earlier test by 38 in VN."}, "notes": ["The spectrum is that of independent particles, without local fields or spin–orbit coupling. The free electrons' damping isn't calculated, but taken as 0.1 eV. The transitions between bands are smeared by 0.1 eV, and their lifetimes, which would smooth peaks and dips, are left out.", "A reflectance is a flat surface's at normal incidence, and the colour is that of its mirror reflection in daylight. They and ε are means over polarisations. The film is free-standing and has that mean ε, and the sunlight is AM1.5G. The sphere is far smaller than the wavelength, and a value for a range is a mean over photon energy. The dip is the lowest clear local minimum from 390 to 750 nm, and its place is only rough.", "r²SCAN+rVV10 misplaces the f levels of La, so the transitions from or to them are unreliable.", "The lowest plasmon is taken as the first energy at which ε₁ rises through zero with an ε₂ under 2, or under 5 if that zero is sharp. The strongest peak of energy loss can lie far higher."], "structure": {"cell": {"a": 7.554, "b": 4.372, "c": 7.663, "beta": 109.34}, "sites": [["La", "2m", 0.2615, 0, 0.77], ["La", "2n", 0.2497, 0.5, 0.235], ["As", "1a", 0, 0, 0], ["Te", "1f", 0, 0.5, 0.5], ["Se", "1e", 0.5, 0.5, 0], ["Se", "1g", 0.5, 0, 0.5]], "relaxed_in": "r²SCAN+rVV10", "starting_structure": "a calculated one from the Alexandria database"}, "values": {"unscreened_plasma_energy_of_free_electrons_eV": 3.55, "least_unscreened_plasma_energy_over_polarisations_eV": 3.08, "polarisation_of_plasmon_and_onset": "in the direction in which the crystal conducts best", "lowest_plasmon_eV": 1.71, "interband_onset_eV": null, "width_of_clear_window_above_plasmon_eV": 0.0, "reflectance_percent": {"450 nm": 22, "550 nm": 19, "633 nm": 11, "650 nm": 10}, "permittivity_at_633_nm": {"ε1": 2.5, "ε2": 2.0}, "dip_in_reflectance": {"wavelength_nm": 660, "reflectance_percent": 10}, "interband_ε2": {"0.5 eV": 44, "0.75 eV": 14, "1 eV": 5.3, "1.25 eV": 2.6, "1.5 eV": 1.9, "2 eV": 2.0, "3 eV": 3.9, "5 eV": 8.5}, "colour_CIELAB": {"L*": 49, "a*": -10, "b*": -9, "C*": 13}, "sunlight_absorbed_by_an_opaque_piece_percent": 55, "daylight_through_a_10_nm_film_percent": 71, "width_of_hyperbolic_range_eV": 0.0, "absorption_of_a_small_sphere_in_water_um2_per_um3": {"400 to 700 nm": 13, "700 to 1350 nm": 26}, "mean_interband_ε2_from_800_to_2500_nm": 11}, "ground_state": {"method": "r²SCAN+rVV10", "program": "dft", "energy_above_hull_meV_per_atom": 21, "magnetic_order": "none"}, "notes_on_the_results": {"notes": ["The free electrons' plasma energy is 3.55 eV (3.8 along b, 3.7 at 7° from a and 3.1 nearly perpendicular to the ab plane). The plasmon is given for light polarised in the direction in which the crystal conducts best. With the transitions between bands, the lowest plasmon lies at 1.71 eV, where that polarisation's ε₁ rises through zero and ε₂, with the free electrons' part, is 1.9.", "Up to 8 eV, the mean ε₂ of the transitions between bands has a local peak of 8.7 at 5.2 eV. For light polarised in the direction in which the crystal conducts best, the ε₂ of the transitions between bands is already over 1 at 0.3 eV, the lowest energy that is looked at, so no onset is given. It is over 1 at the plasmon, so no clear window, in which it would stay under 1, opens there.", "Between 0.5 and 5 eV, a small sphere of it in water absorbs with its most prominent peak at 1.47 eV, where its cross-section for each volume is 69 μm² per μm³ and ε is −3.2 + 1.8i for the polarisation that absorbs most. The sphere's plasmon needs ε₁ near −3.5 and a small ε₂.", "From 6.38 eV to 6.59 eV, ε₁ is negative for one polarisation and positive for another. But to count as hyperbolic it has to be larger in size than ε₂ in both, and no such range is 0.05 eV wide. Within that stretch it comes nearest at 6.50 eV, where ε is −0.72 + 8.3i along b and 0.73 + 8.4i at 40° from c."]}, "run_times": {"this_property": ["r²SCAN+rVV10 single point with independent-particle optics (8 atoms, 250 k-points, 168 bands, k·p interpolation between the k-points): 62 s on 16 vCPUs (AMD EPYC)."]}}